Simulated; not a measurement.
{"formula": "Ti2NiSb", "space_group": "P2_1/m", "property": "relaxed structure and formation energy", "method": {"name": "r²SCAN", "program": "dft", "known_error": "On compounds other than oxides and halides in our tests, it missed measured formation enthalpies by 0.06 eV per atom and volumes by 1.6% on average. Its competing phases and elements may have used any of our builds. Put on one zero, their energies agreed within 0.13 meV per atom in nine of ten, but about one magnetic run in fifty ended in another state."}, "notes": ["The values with spin–orbit coupling rest on a further run, with no atom moved. All the others leave it out.", "The hull is built from a list of measured and predicted phases of these elements, in the same method. Most of those were relaxed by a learned potential and then loosely by DFT, which in a few left the potential's cell as it was.", "In our tests the cohesive energies of 22 transition metals missed by 0.4 eV per atom on average, and a compound carries its elements' errors in proportion.", "The states at the Fermi level are averaged over about 0.1 eV.", "A label such as Ti1 counts that element's sites, in the structure's order.", "The formation energy is relative to ω-Ti (lower in r²SCAN than its usual form), ferromagnetic fcc Ni and rhombohedral Sb.", "Our list of phases has no other structure of this formula, so none was compared."], "values": {"formation_energy_eV_per_atom": -0.436, "energy_above_hull_meV_per_atom": 117, "cohesive_energy_eV_per_atom": 4.58, "band_gap_eV": 0.0, "states_at_fermi_level_per_eV_per_atom": 0.84, "unenhanced_sommerfeld_coefficient_mJ_per_K2_per_mol_of_atoms": 1.98, "density_g_per_cm3": 6.75, "volume_Å3_per_atom": 16.99, "magnetic_order": "none", "formation_energy_with_spin_orbit_eV_per_atom": -0.435, "band_gap_with_spin_orbit_eV": 0.0, "states_at_fermi_level_with_spin_orbit_per_eV_per_atom": 0.84, "dimensions_of_bonding": 3, "is_polar": false, "nearest_neighbours_Å": {"Ti–Ni": 2.42, "Ni–Sb": 2.56}, "neighbours": {"Ti1": "3 Ni (2 at 2.59 and 1 at 2.96 Å), 4 Sb (1 at 2.76 and 3 at 2.82 Å) and 5 Ti (2 at 3.14, 2 at 3.27 and 1 at 3.42 Å)", "Ti2": "3 Ni (1 at 2.42 and 2 at 2.55 Å), 3 Sb (2 at 2.84 and 1 at 2.89 Å) and 5 Ti (2 at 3.04, 2 at 3.27 and 1 at 3.42 Å) [1 more Ni at 3.24 Å]", "Ni": "6 Ti (5 at 2.42 to 2.59 and 1 at 2.96 Å) and 2 Sb at 2.56 Å", "Sb": "2 Ni at 2.56 Å and 7 Ti at 2.76 to 2.89 Å"}, "shortest_distances_of_other_pairs_Å": {"Ni–Ni": 3.7, "Sb–Sb": 3.7}, "lowest_mixture_of_other_formulas": [{"formula": "Ti10NiSb5", "space_group": "I422", "share_of_atoms": 0.659, "formation_energy_eV_per_atom": -0.568, "structure_is_by_analogy": true}, {"formula": "TiNi3", "space_group": "P6_3/mmc", "share_of_atoms": 0.22, "formation_energy_eV_per_atom": -0.465, "structure_is_from": "the Materials Project"}, {"formula": "Ti3Ni4Sb4", "space_group": "I-42m", "share_of_atoms": 0.121, "formation_energy_eV_per_atom": -0.629, "structure_is_from": "OQMD"}], "energy_above_that_mixture_meV_per_atom": 117}, "structure": {"cell": {"a": 5.326, "b": 3.7, "c": 7.272, "beta": 108.47}, "sites": [["Ti", "2e", 0.1689, 0.25, 0.4105], ["Ti", "2e", 0.7618, 0.25, 0.941], ["Ni", "2e", 0.1209, 0.25, 0.8047], ["Sb", "2e", 0.6114, 0.25, 0.2896]], "relaxed_in": "r²SCAN", "before_relaxation": {"source": "a guess, made by putting other elements into a structure that a learned potential had relaxed, and scaling its cell", "space_group": "P2_1/m", "cell": {"a": 5.269, "b": 3.65, "c": 7.507, "beta": 109.91}, "sites": [["Ti", "2e", 0.207, 0.25, 0.4174], ["Ti", "2e", 0.7345, 0.25, 0.9348], ["Ni", "2e", 0.1347, 0.25, 0.7936], ["Sb", "2e", 0.6341, 0.25, 0.29]]}}, "notes_on_the_results": {"notes": ["DFT reaches this structure both by itself and after a learned potential has taken the relaxation's first steps. No distortion of lower symmetry was looked for, except any that an order of spins or orbitals brings, so the crystal may be unstable against one.", "No lower state came from starting with parallel or opposed spins. The first, coarse run had moments, which died in the relaxation."]}, "run_times": {"relaxation_and_ground_state": ["The learned potential PET-OMat, first guess at the structure, which DFT may not use (8 atoms): 11 s on 4 vCPUs (Intel Xeon).", "r²SCAN single point, 15 runs (8 atoms): from 11 s (240 k-points, light settings) to 36 s (240 k-points, spin-polarised, light settings) on 4 vCPUs, summing to 5.4 min.", "r²SCAN single point, 5 runs: from 8 s (8 atoms, 630 k-points) to 25 s (16 atoms, 120 k-points, spin-polarised, light settings) on 16 vCPUs (AMD EPYC), summing to 89 s.", "r²SCAN relaxation, 4 runs (8 atoms, spin-polarised, 8 steps): from 14 s (120 k-points) to 37 s (270 k-points) on 16 vCPUs (AMD EPYC), summing to 1.8 min.", "r²SCAN single point with band energies (8 atoms, 324 k-points, bands at 452 k-points): 15 s on 16 vCPUs (AMD EPYC).", "r²SCAN single point with density of states (8 atoms, 150 k-points, 1,200-point k-mesh for the density of states): 10 s on 16 vCPUs (AMD EPYC).", "r²SCAN+SOC single point with density of states (8 atoms, 150 k-points, 1,200-point k-mesh for the density of states): 34 s on 16 vCPUs (AMD EPYC).", "Together these used 90 vCPU-minutes."]}}